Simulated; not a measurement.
{"subject": "A step of wet etching: the Si–Cl bond of SiCl(OH)₂–Cl, attacked in water by OH⁻, with 3 further water molecules", "context": "The molecule can be a dissolved product of etching. The etchant is met in TMAH, KOH and ammonia baths. Clusters and etchants are crossed systematically, so this needn't be a workable etch, and one step's rate isn't a film's etch rate.", "cluster_smiles": "O[Si:1](O)(Cl)[Cl:2]", "etchant_smiles": "[OH-:3]", "numbered_atoms": "1 is the centre, 2 leaves it, and 3 or an atom like it attacks. Protons on N, O, S and halogens are free to move, so the names are of the starting forms.", "total_charge": -1, "method": {"search": "A learned potential (OrbMol-v2), with a correction for the solvent that we fitted to DFT, searched at random for the complexes, intermediates and saddles, with protons passing directly or by way of the other molecules. It kept only paths on which the named etchant breaks the named bond, though a water may bind the centre too, and which leave the cluster's other bonds whole. So an attack by another of the molecules, on another bond or on a capping group may be faster. Most of that search ran on a quicker network that we taught to copy the potential, which then refined the lowest. All structures are closed shells, so no path by way of radicals, or of the solid's own electrons and holes, was searched.", "structures_and_vibrations": "B3LYP-D4 in PySCF, in a C-PCM continuum of water with SMD's radii (but at least 2 Å for metals), then converged the lowest candidates, followed each saddle downhill to both its ends by relaxations in short steps, and gave the vibrations, by differences of its forces. Its basis is def2-SVP on H to F, and def2-TZVP on heavier atoms without the main groups' f functions, with diffuse functions on N, chalcogens and halogens. Every structure, vibration and energy here is from DFT or beyond. ", "energies": "Final energies are single points by PySCF, in the def2-TZVPD basis with density fitting, in SMD's continuum of water at 25 °C, with SMD18's radii for Br and I and at least 2 Å for each metal. Elements past Kr have def2's scalar-relativistic core potentials, and there is no other relativity, no spin–orbit coupling and no counterpoise correction. The second continuum is C-PCM, with 1.2 times the van der Waals radii (1.32 Å for H, and at least 2.4 Å for metals) and no surface tensions. The values in a vacuum are on the same structures. There most ions with two or more negative charges don't bind their last electrons, which only the basis holds in. CCSD(T) is a composite estimate of its basis limit in a vacuum, with ωB97M-V's solvation energy added: Hartree–Fock in quadruple zeta, MP2's correlation extrapolated from triple and quadruple zeta (both by PySCF), and Psi4's DLPNO-CCSD(T) less its local MP2 in triple zeta, with its normal cut-offs, but for a tight one on pairs and looser ones on triples. The bases are jun-cc-pV(n+d)Z for H, B to F and Al to Cl, cc-pwCVnZ for the d block, and aug-cc-pwCVnZ less its highest diffuse shell for the heavier p block, with core potentials from Cu on. The d block's outer cores and the heavier p block's d shells are correlated, and other cores are frozen. On 14 small reactions of ours, the local approximation was 0.014 eV (0.6% of their mean size) from canonical CCSD(T) on average, and at most 0.04 eV (3%), and bound every complex a little too weakly.", "charges_and_bond_orders": "Charges, Wiberg's bond orders (both in intrinsic atomic orbitals) and frontier levels are ωB97M-V's in SMD. Atoms are numbered by their lines in that point's own structure, and angles are in degrees.", "free_energies": "A free energy adds to each method's energy the zero-point and thermal terms of a rigid rotor and harmonic oscillator, with Grimme's free-rotor entropy for soft modes, at 1 mol/L. Each state is the lowest arrangement that was found for it, with no symmetry number or entropy of conformers, so values are for one bond. Changes of conformer and of hydrogen bonds, the moves of protons away from an intermediate's centre or within the reactants' and products' complexes, and a metal's uptake of water are all taken to be fast.", "barriers_and_rates": "The barrier is the largest rise in free energy along the path, from the separate reactants, their complex, or any intermediate that is reached before that rise's top. B3LYP-D4, with estimated thermal terms, judges which minima off the path are so reached. But where such a minimum seemed deep enough to raise the barrier, and its way in lay within about 30 kJ/mol of that top, ωB97M-V at 25 °C settles it for all methods. Every method's barrier is along the path that is lowest by ωB97M-V, which needn't be its own lowest. Rates are Eyring's, with no tunnelling or recrossing. The continuum is that of pure water at 25 °C at every temperature, which is a rough stand-in for a hot or concentrated bath, and its own entropy is counted in the energy. Bringing molecules together costs a gas's entropy here, so a barrier from the separate reactants probably grows too fast with temperature, by roughly 15 kJ/mol in 100 K, and these rates give no reliable activation energy."}, "known_errors": "These calculations missed their check against measurements, in every method. On 31 measured rates of molecules in water, ωB97M-V's barriers are 13 kJ/mol (17%) off on average, which is over a hundredfold in rate. It orders 49 of 53 clearly different pairs of molecules' rates rightly, but its differences are about as far off as the measured ones are large. Against 19 etch rates of Si, Ge and their compounds, each taken as one site's barrier, it's 27 kJ/mol (30%) off, and orders only 16 of 21 clear pairs rightly, so it doesn't predict selectivities. Its 22 activation energies are 30 kJ/mol (51%) too low on average. No molecule tested an oxidation, fluoride's attack on Si, or any bond of Si or Ge but Si–O, and nothing tested HfO₂, ZrO₂, a low-k film or any III–V compound but AlN. Water's own path also runs in such a bath, so a barrier above water's doesn't mean that this etchant slows the step. In our own tests, three new searches in place of the one, with an earlier and less thorough way of following them up, moved 102 barriers by 4 kJ/mol (6%) on average, 13 of them by over 10, and by at most 26. Converging and vibrating the structures again in a triple-zeta basis on every atom moved 21 smaller cases' barriers by 1.2 kJ/mol (1.4%) on average, and by at most 4. The forces leave out the grid's response. Adding it, on a finer grid, moved 34 structures' free energies by 0.3 kJ/mol on average (0.4% of a typical barrier), and by at most 3.", "separate_reactants": {"about": "The zero of every level is the cluster alone at 1 mol/L, and the etchant together with its waters at 1 mol/L, each in the continuum.", "cluster": {"centre": "Si2", "centre's_charge": 1.62, "centre's_neighbours": [{"atoms": "Si2–Cl5", "group": "Cl, which leaves", "length_ang": 2.059, "bond_order": 0.86, "charge": -0.35, "hydrogen_bonds_accepted": 0}, {"atoms": "Si2–O1", "group": "OH", "length_ang": 1.615, "bond_order": 0.78, "charge": -0.9, "hydrogen_bonds_accepted": 0, "angle_from_the_leaving_atom": 111}, {"atoms": "Si2–O3", "group": "OH", "length_ang": 1.616, "bond_order": 0.78, "charge": -0.9, "hydrogen_bonds_accepted": 0, "angle_from_the_leaving_atom": 111}, {"atoms": "Si2–Cl4", "group": "Cl", "length_ang": 2.059, "bond_order": 0.86, "charge": -0.35, "hydrogen_bonds_accepted": 0, "angle_from_the_leaving_atom": 107}], "highest_filled_eV": -11.418, "lowest_empty_eV": 0.507}, "etchant_with_its_waters": {"molecules": "OH⁻ + 3 H₂O", "highest_filled_eV": -9.85}}, "mechanism": "direct: no adduct of the new group was found to lie on the path", "lowest_path_found": [{"point": "the reactants' complex", "molecules": "SiHO₂Cl₂⁻ + 4 H₂O", "free_energy_at_25_C_kJ_per_mol": {"ωB97M-V": -41.5, "PBE0-D3(BJ)": -42.5, "r²SCAN-D4": -45.2, "LC-ωPBE-D3(BJ)": -34.9, "CCSD(T)": -42.1, "ωB97M-V in C-PCM": -49.8}, "energy_without_thermal_terms_by_ωB97M-V_kJ_per_mol": -116.7, "centre": "Si2", "centre's_charge": 1.56, "centre's_neighbours": [{"atoms": "Si2–Cl5", "group": "Cl, which leaves", "length_ang": 2.109, "bond_order": 0.76, "charge": -0.42, "hydrogen_bonds_accepted": 0}, {"atoms": "Si2–O1", "group": "OH", "length_ang": 1.63, "bond_order": 0.76, "charge": -0.95, "hydrogen_bonds_accepted": 0, "angle_from_the_leaving_atom": 107}, {"atoms": "Si2–O3", "group": "O", "length_ang": 1.569, "bond_order": 1.01, "charge": -1.08, "hydrogen_bonds_accepted": 2, "angle_from_the_leaving_atom": 111}, {"atoms": "Si2–Cl4", "group": "Cl", "length_ang": 2.098, "bond_order": 0.79, "charge": -0.41, "hydrogen_bonds_accepted": 0, "angle_from_the_leaving_atom": 104}]}, {"point": "saddle 1", "what": "Between the two ends of its descents, Si2–O9 forms, Si2–Cl5 breaks, H12 moves from O6 to O3, H16 moves from O8 to O6 and H18 moves from O9 to O8.", "unstable_mode_per_cm": "168i", "that_mode_mostly_changes": ["Si2–O9"], "free_energy_at_25_C_kJ_per_mol": {"ωB97M-V": 5.7, "PBE0-D3(BJ)": 12.4, "r²SCAN-D4": 7.9, "LC-ωPBE-D3(BJ)": 16.1, "CCSD(T)": 9.4, "ωB97M-V in C-PCM": -2.0}, "energy_without_thermal_terms_by_ωB97M-V_kJ_per_mol": -67.3, "centre": "Si2", "centre's_charge": 1.57, "centre's_neighbours": [{"atoms": "Si2–Cl5", "group": "Cl, which leaves", "length_ang": 2.246, "bond_order": 0.62, "charge": -0.52, "hydrogen_bonds_accepted": 0}, {"atoms": "Si2–O1", "group": "OH", "length_ang": 1.656, "bond_order": 0.72, "charge": -0.91, "hydrogen_bonds_accepted": 0, "angle_from_the_leaving_atom": 94}, {"atoms": "Si2–O3", "group": "O", "length_ang": 1.571, "bond_order": 1.0, "charge": -1.07, "hydrogen_bonds_accepted": 2, "angle_from_the_leaving_atom": 101}, {"atoms": "Si2–Cl4", "group": "Cl", "length_ang": 2.119, "bond_order": 0.76, "charge": -0.42, "hydrogen_bonds_accepted": 0, "angle_from_the_leaving_atom": 95}, {"atoms": "Si2–O9", "group": "OH₂", "length_ang": 2.228, "bond_order": 0.22, "charge": -0.73, "hydrogen_bonds_accepted": 0, "angle_from_the_leaving_atom": 172}]}, {"point": "the products' complex", "molecules": "SiH₃O₃Cl + Cl⁻ + 3 H₂O", "free_energy_at_25_C_kJ_per_mol": {"ωB97M-V": -130.8, "PBE0-D3(BJ)": -129.2, "r²SCAN-D4": -132.0, "LC-ωPBE-D3(BJ)": -122.1, "CCSD(T)": -130.4, "ωB97M-V in C-PCM": -146.0}, "energy_without_thermal_terms_by_ωB97M-V_kJ_per_mol": -201.6, "centre": "Si2", "centre's_charge": 1.77, "centre's_neighbours": [{"atoms": "Si2–Cl5", "group": "Cl, which leaves", "length_ang": 4.688, "bond_order": 0, "charge": -0.75, "hydrogen_bonds_accepted": 3}, {"atoms": "Si2–O1", "group": "OH", "length_ang": 1.625, "bond_order": 0.78, "charge": -0.95, "hydrogen_bonds_accepted": 0}, {"atoms": "Si2–O3", "group": "OH", "length_ang": 1.625, "bond_order": 0.78, "charge": -0.95, "hydrogen_bonds_accepted": 0}, {"atoms": "Si2–Cl4", "group": "Cl", "length_ang": 2.08, "bond_order": 0.82, "charge": -0.4, "hydrogen_bonds_accepted": 0}, {"atoms": "Si2–O7", "group": "OH", "length_ang": 1.625, "bond_order": 0.78, "charge": -0.95, "hydrogen_bonds_accepted": 0}]}], "barrier": {"at_25_C_kJ_per_mol": {"ωB97M-V": 47.2, "PBE0-D3(BJ)": 54.9, "r²SCAN-D4": 53.1, "LC-ωPBE-D3(BJ)": 51.0, "CCSD(T)": 51.4, "ωB97M-V in C-PCM": 47.9}, "range_over_the_methods_kJ_per_mol": 7.7, "that_range_as_percent_of_ωB97M-V's_barrier": 16, "by_ωB97M-V_it_runs": "from the reactants' complex to saddle 1", "its_parts_by_ωB97M-V_kJ_per_mol": {"energy_in_a_vacuum": 75.2, "the_continuum": -25.8, "zero_point_energy": -2.5, "thermal_enthalpy": -0.2, "minus_T_times_entropy": 0.4}, "the_same_rise_by_the_structures'_B3LYP-D4_kJ_per_mol": 60.3}, "rates": [{"celsius": 25, "barrier_by_ωB97M-V_kJ_per_mol": 47.2, "log10_of_the_rate_per_second_with_1_mol_per_L_of_etchant": {"ωB97M-V": 4.5, "PBE0-D3(BJ)": 3.2, "r²SCAN-D4": 3.5, "LC-ωPBE-D3(BJ)": 3.9, "CCSD(T)": 3.8, "ωB97M-V in C-PCM": 4.4}, "log10_of_the_dilute_rate_constant_from_the_separate_reactants_by_ωB97M-V_L_per_mol_s": "so high that the reactants' meeting would limit it"}, {"celsius": 80, "barrier_by_ωB97M-V_kJ_per_mol": 47.2, "log10_of_the_rate_per_second_with_1_mol_per_L_of_etchant": {"ωB97M-V": 5.9, "PBE0-D3(BJ)": 4.7, "r²SCAN-D4": 5.0, "LC-ωPBE-D3(BJ)": 5.3, "CCSD(T)": 5.3, "ωB97M-V in C-PCM": 5.8}}], "another_path": {"mechanism": "associative: the centre takes a new group, and the bond breaks afterwards", "points": ["the reactants' complex", {"point": "saddle 2", "what": "Between the two ends of its descents, Si2–O6 forms.", "unstable_mode_per_cm": "138i", "that_mode_mostly_changes": ["Si2–O6"], "free_energy_at_25_C_kJ_per_mol": {"ωB97M-V": 8.8, "PBE0-D3(BJ)": 15.3, "r²SCAN-D4": 9.2, "LC-ωPBE-D3(BJ)": 20.0, "CCSD(T)": 13.7, "ωB97M-V in C-PCM": -1.7}, "energy_without_thermal_terms_by_ωB97M-V_kJ_per_mol": -70.9, "centre": "Si2", "centre's_charge": 1.56, "centre's_neighbours": [{"atoms": "Si2–Cl5", "group": "Cl, which leaves", "length_ang": 2.259, "bond_order": 0.61, "charge": -0.53, "hydrogen_bonds_accepted": 0}, {"atoms": "Si2–O1", "group": "OH", "length_ang": 1.659, "bond_order": 0.71, "charge": -0.91, "hydrogen_bonds_accepted": 0, "angle_from_the_leaving_atom": 93}, {"atoms": "Si2–O3", "group": "O", "length_ang": 1.579, "bond_order": 0.98, "charge": -1.08, "hydrogen_bonds_accepted": 2, "angle_from_the_leaving_atom": 100}, {"atoms": "Si2–Cl4", "group": "Cl", "length_ang": 2.119, "bond_order": 0.76, "charge": -0.42, "hydrogen_bonds_accepted": 0, "angle_from_the_leaving_atom": 94}, {"atoms": "Si2–O6", "group": "OH₂", "length_ang": 2.17, "bond_order": 0.25, "charge": -0.73, "hydrogen_bonds_accepted": 0, "angle_from_the_leaving_atom": 171}]}, {"point": "intermediate 1", "what": "an adduct", "molecules": "SiH₃O₃Cl₂⁻ + 3 H₂O", "free_energy_at_25_C_kJ_per_mol": {"ωB97M-V": 4.5, "PBE0-D3(BJ)": 10.0, "r²SCAN-D4": 4.0, "LC-ωPBE-D3(BJ)": 14.2, "CCSD(T)": 9.8, "ωB97M-V in C-PCM": -4.1}, "energy_without_thermal_terms_by_ωB97M-V_kJ_per_mol": -69.7, "centre": "Si2", "centre's_charge": 1.59, "centre's_neighbours": [{"atoms": "Si2–Cl5", "group": "Cl, which leaves", "length_ang": 2.386, "bond_order": 0.5, "charge": -0.61, "hydrogen_bonds_accepted": 0}, {"atoms": "Si2–O1", "group": "OH", "length_ang": 1.661, "bond_order": 0.72, "charge": -0.91, "hydrogen_bonds_accepted": 0, "angle_from_the_leaving_atom": 88}, {"atoms": "Si2–O3", "group": "O", "length_ang": 1.577, "bond_order": 0.97, "charge": -1.08, "hydrogen_bonds_accepted": 2, "angle_from_the_leaving_atom": 95}, {"atoms": "Si2–Cl4", "group": "Cl", "length_ang": 2.133, "bond_order": 0.75, "charge": -0.43, "hydrogen_bonds_accepted": 0, "angle_from_the_leaving_atom": 90}, {"atoms": "Si2–O9", "group": "OH₂", "length_ang": 1.938, "bond_order": 0.36, "charge": -0.7, "hydrogen_bonds_accepted": 0, "angle_from_the_leaving_atom": 171}], "imaginary_modes_counted_as_real_per_cm": ["24i"]}, {"point": "saddle 3", "what": "Between the two ends of its descents, Si2–Cl5 breaks, H14 moves from O7 to O3, H15 moves from O8 to O7 and H18 moves from O9 to O8.", "unstable_mode_per_cm": "96i", "that_mode_mostly_changes": ["Si2–Cl5"], "free_energy_at_25_C_kJ_per_mol": {"ωB97M-V": 8.0, "PBE0-D3(BJ)": 13.7, "r²SCAN-D4": 7.2, "LC-ωPBE-D3(BJ)": 19.0, "CCSD(T)": 14.3, "ωB97M-V in C-PCM": -1.9}, "energy_without_thermal_terms_by_ωB97M-V_kJ_per_mol": -67.8, "centre": "Si2", "centre's_charge": 1.62, "centre's_neighbours": [{"atoms": "Si2–Cl5", "group": "Cl, which leaves", "length_ang": 2.541, "bond_order": 0.39, "charge": -0.69, "hydrogen_bonds_accepted": 0}, {"atoms": "Si2–O1", "group": "OH", "length_ang": 1.654, "bond_order": 0.73, "charge": -0.91, "hydrogen_bonds_accepted": 0, "angle_from_the_leaving_atom": 84}, {"atoms": "Si2–O3", "group": "O", "length_ang": 1.573, "bond_order": 0.99, "charge": -1.08, "hydrogen_bonds_accepted": 2, "angle_from_the_leaving_atom": 93}, {"atoms": "Si2–Cl4", "group": "Cl", "length_ang": 2.12, "bond_order": 0.76, "charge": -0.42, "hydrogen_bonds_accepted": 0, "angle_from_the_leaving_atom": 89}, {"atoms": "Si2–O9", "group": "OH₂", "length_ang": 1.876, "bond_order": 0.4, "charge": -0.7, "hydrogen_bonds_accepted": 0, "angle_from_the_leaving_atom": 171}], "other_changing_bonds": [{"atoms": "O8–H18", "length_ang": 1.525, "bond_order": 0.19}, {"atoms": "O9–H18", "length_ang": 1.032, "bond_order": 0.64}]}, "the products' complex"], "barrier_at_25_C_kJ_per_mol": {"ωB97M-V": 50.3, "PBE0-D3(BJ)": 57.8, "r²SCAN-D4": 54.4, "LC-ωPBE-D3(BJ)": 54.9, "CCSD(T)": 56.3, "ωB97M-V in C-PCM": 48.2}}, "net_reaction": {"about": "That bond's reaction with the neutral reagent, between separate molecules in the continuum with no explicit water, each at 1 mol/L but for water, which is pure. Against eight measured equilibria, ωB97M-V's net reactions are 28 kJ/mol (109%) too favourable for the four in which HF replaces a borate's OH, and 6 (47%) off on average for the rest.", "smiles": "O + O[Si](O)(Cl)Cl >> Cl + O[Si](O)(O)Cl", "free_energy_at_25_C_kJ_per_mol": {"ωB97M-V": -17.5, "PBE0-D3(BJ)": -12.1, "r²SCAN-D4": -17.0, "LC-ωPBE-D3(BJ)": -15.7, "CCSD(T)": -17.0, "ωB97M-V in C-PCM": -23.8}, "energy_without_thermal_terms_by_ωB97M-V_kJ_per_mol": -4.0}, "other_saddles_or_held_points": {"about": "These are the structures' own B3LYP-D4 energies, with no thermal terms, above the reactants' complex. None is on the paths above.", "list": [{"between": ["the products' complex", "an adduct"], "is_a_saddle": true, "energy_kJ_per_mol": -6.3, "changing_bonds_ang": ["Si–Cl 2.55"]}, {"between": ["the reactants' complex", "an adduct"], "is_a_saddle": true, "energy_kJ_per_mol": 79.8, "changing_bonds_ang": ["Si–O 2.32", "O–H 1.03", "O–H 1.54"]}]}, "starts_in_the_search": 10543, "series": ["Si–Cl, with OH or Cl on the centre, in which what changes is the number of Cl groups on the centre", "SiCl(OH)₂–Cl with each etchant"], "structures_ang": {"the separate cluster": ["O -0.003 -1.435 -0.585", "Si -0.034 0.026 0.104", "O 0.515 1.027 -1.039", "Cl 1.144 0.091 1.791", "Cl -1.937 0.537 0.700", "H -0.291 -2.225 -0.101", "H 0.605 1.978 -0.870"], "the reactants' complex": ["O 0.516 -1.639 -1.651", "Si 1.527 -0.372 -1.480", "O 1.672 0.256 -0.049", "Cl 3.352 -1.060 -2.254", "Cl 0.918 1.086 -2.876", "O -1.352 -1.696 0.244", "O 0.728 -1.173 2.006", "O -2.349 0.854 -0.082", "O -0.062 2.127 0.684", "H -0.229 -1.696 -0.978", "H 0.625 1.461 0.387", "H -0.723 -1.572 0.994", "H 1.131 -0.619 1.278", "H 0.518 -0.547 2.715", "H -3.051 1.099 0.540", "H -1.787 -0.814 0.147", "H 0.123 2.929 0.173", "H -1.556 1.378 0.204"], "saddle 1": ["O 2.395 -0.195 -1.438", "Si 0.774 -0.268 -1.104", "O -0.073 0.840 -0.379", "Cl 0.041 -2.254 -1.019", "Cl 0.156 0.070 -3.236", "O -1.959 0.283 1.355", "O -1.422 2.754 -1.624", "O -0.235 -1.277 2.737", "O 1.661 -0.714 0.891", "H 2.591 -0.076 -2.379", "H -2.174 1.111 1.808", "H -1.249 0.524 0.681", "H -0.903 2.017 -1.188", "H -1.406 2.527 -2.565", "H -0.539 -2.196 2.687", "H -0.957 -0.740 2.313", "H 2.309 -1.436 0.879", "H 0.987 -0.970 1.579"], "the products' complex": ["O 2.157 0.174 0.049", "Si 1.227 0.831 1.209", "O 0.399 -0.287 2.047", "Cl 2.533 1.728 2.556", "Cl -1.759 -1.290 -1.716", "O 1.225 -2.012 -1.136", "O 0.277 2.025 0.648", "O -0.748 1.665 -1.778", "O -2.122 -0.707 1.329", "H 1.830 -0.668 -0.384", "H 0.269 -1.838 -1.317", "H 1.230 -2.774 -0.536", "H -0.096 1.918 -0.275", "H -2.071 -0.879 0.357", "H -0.564 -0.430 1.810", "H -1.066 0.729 -1.812", "H -2.659 0.096 1.412", "H -0.064 1.719 -2.463"], "saddle 2": ["O -0.132 -0.565 -2.129", "Si 1.103 -0.686 -1.028", "O 1.404 0.336 0.137", "Cl 1.911 -2.634 -0.820", "Cl 2.662 -0.025 -2.523", "O -0.538 -1.494 0.140", "O 0.876 -0.784 2.476", "O -2.431 0.446 0.216", "O -0.398 2.201 0.621", "H 0.156 -0.235 -2.993", "H 0.320 1.528 0.409", "H -0.229 -1.492 1.073", "H 1.146 -0.268 1.659", "H 0.341 -0.169 2.999", "H -2.838 0.593 -0.652", "H -1.283 -0.833 0.131", "H -0.297 2.901 -0.040", "H -1.772 1.182 0.323"], "intermediate 1": ["O 1.410 2.297 -0.977", "Si 0.511 0.916 -1.184", "O -0.944 0.604 -0.662", "Cl 1.560 -0.666 -2.159", "Cl -0.188 1.778 -3.296", "O -1.644 1.135 1.854", "O -1.685 -1.866 -0.203", "O 0.485 -1.906 1.393", "O 1.312 0.380 0.497", "H 1.344 2.898 -1.735", "H -0.949 0.755 2.410", "H -1.348 0.940 0.919", "H -1.573 -2.390 -1.010", "H -1.429 -0.923 -0.458", "H 0.192 -1.842 2.315", "H -0.347 -2.017 0.857", "H 2.280 0.424 0.563", "H 1.014 -0.518 0.875"], "saddle 3": ["O 1.436 2.255 -1.111", "Si 0.573 0.845 -1.174", "O -0.907 0.575 -0.719", "Cl 1.595 -0.744 -2.137", "Cl -0.149 1.686 -3.461", "O -1.711 1.185 1.758", "O -1.637 -1.876 -0.109", "O 0.481 -1.747 1.542", "O 1.336 0.418 0.485", "H 1.329 2.775 -1.924", "H -1.220 0.586 2.339", "H -1.385 0.962 0.840", "H -1.495 -2.458 -0.869", "H -1.392 -0.952 -0.428", "H -0.336 -1.920 0.997", "H 0.168 -1.614 2.450", "H 2.302 0.474 0.577", "H 1.014 -0.449 0.944"]}, "run_times": ["search by a learned potential (OrbMol-v2) plus a model of solvation, 2 runs (11 to 18 atoms): 298 to 792 s each on 16 vCPUs (AMD EPYC).", "convergence of saddles, with the descents to their ends, by B3LYP-D4 in C-PCM water, in PySCF, 5 runs (18 atoms): 344 to 845 s each on 8 vCPUs (AMD EPYC, Intel Xeon).", "relaxation of the lowest candidates by B3LYP-D4 in C-PCM water, in PySCF, 4 runs (18 atoms): 47 to 553 s each on 8 vCPUs (AMD EPYC, Intel Xeon).", "vibrations by B3LYP-D4 in C-PCM water, in PySCF, 6 runs (18 atoms): 248 to 343 s each on 16 vCPUs (AMD EPYC, Intel Xeon).", "def2-TZVPD single points in PySCF, in four functionals in SMD water, and in ωB97M-V also in C-PCM and a vacuum, 12 runs (2 to 18 atoms): 9 to 548 s each on 4 vCPUs (AMD EPYC).", "search by a learned potential (OrbMol-v2) plus a model of solvation, 4 runs (2 to 8 atoms): 9 to 157 s each on 4 vCPUs (AMD EPYC, Intel Xeon).", "relaxation of the lowest candidates by B3LYP-D4 in C-PCM water, in PySCF, 5 runs (2 to 11 atoms): 16 to 108 s each on 4 vCPUs (AMD EPYC).", "vibrations by B3LYP-D4 in C-PCM water, in PySCF, 5 runs (2 to 11 atoms): 7 to 101 s each on 4 vCPUs (AMD EPYC)."]}